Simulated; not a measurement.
{"formula": "Sr3GaN3", "space_group": "R3m", "property": "effective masses", "method": {"name": "r²SCAN without spin–orbit coupling or phonons, as the bare bands' conductivity masses, averaged over each edge's carriers at 300 K", "program": "The DFT code and BoltzTraP2 26.3.1", "known_error": "We have no test on bands as narrow as its holes', whose masses depend strongly on the functional, and whose real carriers often hop as small polarons, while in our tests the electrons' masses of 12 semiconductors were 8% off HSE06's."}, "notes": ["A carrier's mass is the harmonic mean over directions.", "The distance to the next band is the least at one k-point, among the states within 0.1 eV of the edge.", "Coordinates of k are in the reciprocal axes of the conventional cell.", "The remaining notes are on the crystal's structure and ground state.", "The gap in r²SCAN is typically 20 to 30% too narrow, by our tests."], "values": {"electron_mass_mₑ": 0.28, "electron_masses_by_direction_mₑ": {"in the ab plane": 0.25, "along c": 0.36}, "electron_density_of_states_mass_mₑ": 0.28, "effective_density_of_conduction_states_at_300_K_per_cm3": 3.7e+18, "conduction_bottom_at": "Γ", "distance_to_the_next_conduction_band_eV": 2.41, "hole_mass_mₑ": 5.5, "hole_masses_by_direction_mₑ": {"in the ab plane": 5.8, "along c": 5.0}, "hole_density_of_states_mass_mₑ": 11, "effective_density_of_valence_states_at_300_K_per_cm3": 9.1e+20, "valence_top_at": "near k = (0.02, 0.34, 0.02)", "distance_to_the_next_valence_band_eV": 0.0}, "structure": {"cell": {"a": 10.943, "c": 4.022}, "sites": [["Sr", "9b", 0.1518, 0.8482, 0], ["Ga", "3a", 0, 0, 0.8005], ["N", "9b", 0.2331, 0.7669, 0.5151]], "relaxed_in": "r²SCAN", "starting_structure": "a calculated one from the Alexandria database"}, "ground_state": {"method": "r²SCAN", "program": "dft", "energy_above_hull_meV_per_atom": 112, "magnetic_order": "none"}, "notes_on_the_results": {"notes": ["The remaining notes are on the crystal's structure and ground state.", "The crystal lies 112 meV per atom above another structure of this formula, a measured one (COD 4313275) in space group P6_3/m."]}, "run_times": {"this_property": ["r²SCAN single point with band energies, 4 runs (7 atoms, 112 k-points): from 6 s (bands at 1 k-point) to 17 s (bands at 156 k-points) on 4 vCPUs (Intel Xeon), summing to 44 s.", "r²SCAN single point with band energies, 3 runs (7 atoms, 112 k-points): from 5 s (bands at 320 k-points) to 11 s (bands at 263 k-points) on 16 vCPUs, summing to 26 s.", "BoltzTraP2, band interpolation and Boltzmann transport (7 atoms, 6 bands, 498 irreducible k-points): 29 s on 4 vCPUs (AMD EPYC).", "Together these used 12 vCPU-minutes."]}}